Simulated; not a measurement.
{"formula": "Cs4KI5", "space_group": "I4/mmm", "property": "electric field gradients and quadrupole couplings", "method": {"name": "r²SCAN+rVV10", "program": "dft", "known_error": "In our tests on 74 crystals, 83 quadrupole couplings of various elements lay typically 10% from the measured ones, and within 25% four times in five, though small ones can be far off."}, "notes": ["The gradients are for atoms at rest. Vzz is the tensor's principal value of largest size. A coupling is the size of eQVzz/h, for the isotope's tabulated quadrupole moment Q (Stone, IAEA, INDC(NDS)-0833, 2021). A site's number counts its element's sites in the structure's order.", "Spin–orbit coupling is left out, which can move the gradients at and beside I. In our tests it moved some heavy elements' by next to nothing, and Bi's in Bi₂Se₃ by over half.", "The remaining notes are on the crystal's structure and ground state.", "The gap of a halide in r²SCAN+rVV10 is typically 25 to 35% too narrow, by our tests.", "With spin–orbit coupling a gap in r²SCAN+rVV10 is usually too narrow, so it needn't be nearer the real one than the gap without."], "structure": {"cell": {"a": 5.36, "c": 37.693}, "sites": [["Cs", "4e", 0, 0, 0.1977], ["Cs", "4e", 0, 0, 0.4011], ["K", "2a", 0, 0, 0], ["I", "2b", 0, 0, 0.5], ["I", "4e", 0, 0, 0.0946], ["I", "4e", 0, 0, 0.2994]], "relaxed_in": "r²SCAN+rVV10", "starting_structure": "a calculated one from the Alexandria database"}, "values": {"sites": {"Cs1": {"Vzz_1e21_V_per_m2": 1.14, "asymmetry": 0.0, "isotope": "133Cs", "quadrupole_coupling_size_MHz": 0.095, "highest_NQR_line_MHz": 0.02}, "Cs2": {"Vzz_1e21_V_per_m2": -0.45, "asymmetry": 0.0, "isotope": "133Cs", "quadrupole_coupling_size_MHz": 0.038, "highest_NQR_line_MHz": 0.008}, "K": {"Vzz_1e21_V_per_m2": -0.72, "asymmetry": 0.0, "isotope": "39K", "quadrupole_coupling_size_MHz": 1.05, "highest_NQR_line_MHz": 0.526}, "I1": {"Vzz_1e21_V_per_m2": -6.45, "asymmetry": 0.0, "Vzz_axis": "along c (towards a neighbouring Cs)", "isotope": "127I", "quadrupole_coupling_size_MHz": 107, "highest_NQR_line_MHz": 32.2}, "I2": {"Vzz_1e21_V_per_m2": 3.09, "asymmetry": 0.0, "Vzz_axis": "along c (along its bonds to Cs and K)", "isotope": "127I", "quadrupole_coupling_size_MHz": 51.3, "highest_NQR_line_MHz": 15.4}, "I3": {"Vzz_1e21_V_per_m2": 0.34, "asymmetry": 0.0, "Vzz_axis": "along c (towards a neighbouring Cs)", "isotope": "127I", "quadrupole_coupling_size_MHz": 5.57, "highest_NQR_line_MHz": 1.67}}}, "ground_state": {"method": "r²SCAN+rVV10", "program": "dft", "energy_above_hull_meV_per_atom": 47, "magnetic_order": "none"}, "notes_on_the_results": {"notes": ["By Löwdin's projections, I1's p orbital along the axis of Vzz holds 1.83 electrons, and the two across it 1.89 each on average; I2's p orbital along the axis of Vzz holds 1.84 electrons, and the two across it 1.81 each on average; I3's p orbital along the axis of Vzz holds 1.80 electrons, and the two across it 1.79 each on average. These counts move charge from anions to cations, so they compare only between sites with like neighbours, and to about 0.03 electron. In our tests an imbalance of under 0.2 electron followed the gradient poorly."]}, "run_times": {"this_property": ["r²SCAN+rVV10 single point with electric field gradients (10 atoms, 81 k-points): 56 s on 4 vCPUs (Intel Xeon).", "r²SCAN+rVV10 single point (10 atoms, 81 k-points): 64 s on 4 vCPUs (Intel Xeon).", "Together these used 8.0 vCPU-minutes."]}}